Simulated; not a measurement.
{"formula": "CsK3Ag2P2", "space_group": "Pm", "property": "relaxed structure and formation energy", "method": {"name": "r²SCAN+rVV10", "program": "dft"}, "notes": ["A learned potential took the relaxation's first steps, and DFT finished it. No distortion of lower symmetry was looked for, except any that an order of spins or orbitals brings, so the crystal may be unstable against one.", "The hull is built from a list of measured and predicted phases of these elements, in the same method. Most of those were relaxed by a learned potential and then loosely by DFT, which in a few left the potential's cell as it was.", "In our tests the cohesive energies of 22 transition metals missed by 0.4 eV per atom on average, and a compound carries its elements' errors in proportion.", "A label such as K1 counts that element's sites, in the structure's order.", "The formation energy is relative to bcc Cs, bcc K, fcc Ag and black P (measured enthalpies usually start from red P or else from white P, which lies higher).", "Our list of phases has no other structure of this formula, so none was compared.", "The gap in r²SCAN+rVV10 is typically 20 to 30% too narrow, by our tests."], "values": {"formation_energy_eV_per_atom": -0.419, "energy_above_hull_meV_per_atom": 19, "cohesive_energy_eV_per_atom": 2.54, "band_gap_eV": 1.34, "gap_is_direct": true, "least_direct_gap_eV": 1.34, "density_g_per_cm3": 3.75, "volume_Å3_per_atom": 29.24, "magnetic_order": "none", "dimensions_of_bonding": 3, "is_polar": true, "nearest_neighbours_Å": {"Ag–P": 2.44, "K–P": 3.31, "K–K": 3.42, "Cs–K": 3.45}, "neighbours": {"Cs": "7 K at 3.45 to 4.35 Å, 4 P (1 at 3.50, 1 at 3.57 and 2 at 3.65 Å) and 4 Ag (2 at 3.63 and 2 at 3.67 Å)", "K1": "4 P (1 at 3.31, 2 at 3.47 and 1 at 3.48 Å), 3 Cs (1 at 3.45, 1 at 4.06 and 1 at 4.35 Å), 4 Ag (2 at 3.64 and 2 at 3.94 Å) and 4 K (2 at 3.70 and 2 at 3.81 Å)", "K2": "4 K (1 at 3.42, 2 at 3.70 and 1 at 4.09 Å), 4 P (1 at 3.53, 1 at 3.56 and 2 at 3.65 Å), 4 Ag (2 at 3.56 and 2 at 3.69 Å) and 2 Cs at 3.79 Å", "K3": "4 P (1 at 3.36, 2 at 3.44 and 1 at 3.48 Å), 4 K (1 at 3.42, 2 at 3.81 and 1 at 4.09 Å), 4 Ag (2 at 3.58 and 2 at 3.97 Å) and 2 Cs at 3.69 Å", "Ag": "2 P at 2.44 Å (179° apart), 2 Ag at 2.95 and 3.00 Å, 4 K at 3.56 to 3.69 Å and 2 Cs at 3.63 and 3.67 Å", "P1 and P2": "2 Ag at 2.44 Å (74 to 76° apart), 6 K at 3.31 to 3.65 Å and 2 Cs at 3.50 to 3.65 Å"}, "lowest_mixture_of_other_formulas": [{"formula": "K2AgP", "space_group": "Cmcm", "share_of_atoms": 0.75, "formation_energy_eV_per_atom": -0.438, "structure_is_from": "the Materials Project"}, {"formula": "Cs2AgP", "space_group": "Cmcm", "share_of_atoms": 0.25, "formation_energy_eV_per_atom": -0.44, "structure_is_by_analogy": true}], "energy_above_that_mixture_meV_per_atom": 19}, "structure": {"cell": {"a": 6.211, "b": 5.954, "c": 6.545, "beta": 104.88}, "sites": [["Cs", "1a", 0, 0, 0], ["K", "1a", 0.3505, 0, 0.6679], ["K", "1b", 0.0851, 0.5, 0.3706], ["K", "1b", 0.7406, 0.5, 0.7024], ["Ag", "2c", 0.548, 0.2521, 0.1894], ["P", "1a", 0.7772, 0, 0.4513], ["P", "1b", 0.3123, 0.5, 0.9277]], "relaxed_in": "r²SCAN+rVV10", "before_relaxation": {"source": "a calculated one from the Open Quantum Materials Database", "space_group": "Pm", "cell": {"a": 6.388, "b": 6.124, "c": 6.494, "beta": 104.94}, "sites": [["Cs", "1a", 0, 0, 0], ["K", "1a", 0.3478, 0, 0.6588], ["K", "1b", 0.0697, 0.5, 0.3778], ["K", "1b", 0.7219, 0.5, 0.7147], ["Ag", "2c", 0.5387, 0.2519, 0.1905], ["P", "1a", 0.7697, 0, 0.4478], ["P", "1b", 0.2979, 0.5, 0.9363]]}}, "notes_on_the_results": {"notes": ["No moments survive from a start with parallel spins.", "The band gap is direct, at Γ."], "on_the_method": {"known_error": "On compounds with a large volume per atom in our tests, it missed measured formation enthalpies by 0.06 eV per atom and volumes by 1.7% on average. Its competing phases and elements may have used any of our builds. Put on one zero, their energies agreed within 0.13 meV per atom in nine of ten, but about one magnetic run in fifty ended in another state."}}, "run_times": {"relaxation_and_ground_state": ["The learned potential PET-MAD, first guess at the structure, which DFT may not use (8 atoms): 23 s on 4 vCPUs (Intel Xeon).", "r²SCAN+rVV10 single point, 2 runs (8 atoms): 21 s (168 k-points) and 29 s (36 k-points, spin-polarised) on 4 vCPUs (Intel Xeon).", "r²SCAN+rVV10 relaxation (8 atoms, 36 k-points, 5 steps): 15 s on 4 vCPUs (Intel Xeon).", "r²SCAN+rVV10 single point with band energies (8 atoms, 36 k-points, bands at 111 k-points): 13 s on 16 vCPUs (Intel Xeon).", "r²SCAN+rVV10 single point with band energies (8 atoms, 36 k-points, bands at 5 k-points): 10 s on 4 vCPUs (Intel Xeon).", "Together these used 10 vCPU-minutes."]}}